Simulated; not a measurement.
{"formula": "MnZrTe4", "space_group": "P2/m", "property": "magnetocrystalline anisotropy and orbital moments", "method": {"name": "r²SCAN with spin–orbit coupling, in the projected form, by second variation, summed by tetrahedra", "program": "dft", "known_error": "On 20 ferromagnetic metals in our tests, given their measured structures and orders, it had the measured easy direction for 16 and the anisotropy constant within a factor of two for 10, but another order can reverse its sign. r²SCAN has no unique form for spins that can tilt. On 60 random magnets with small cells, in the DFT code but with smearing, older PAW data and coarser k-meshes, the spin–orbit part in its multicollinear form, which we trust less, differed from the projected form's by a median of 21%, and had the other sign for 6. In the projected form, second variation came within 10% of self-consistent runs for 56 of the 58 of those that had both."}, "notes": ["The anisotropy field is 2K/M, the magnetic hardness is √(K/μ₀M²), and the bound on the energy product is for a coercivity as large as that field.", "The anisotropy is for 0 K, and includes the dipolar energy. We haven't tested the orbital moments against measurements.", "An element's sites are numbered as they come in the structure.", "The remaining notes are on the crystal's structure and ground state.", "r²SCAN+rVV10 can give a metal moments that are too large, or that the real one lacks, and can choose the wrong order."], "values": {"anisotropy_constant_MJ_per_m3": 0.32, "anisotropy_energy_meV_per_magnetic_atom": 0.34, "easy_axis": "[1 0 0.56]", "hard_axis": "[−0.59 0 1]", "direction_is_clear_of_the_k_point_error": true, "anisotropy_field_T": 3.7, "magnetic_hardness_parameter": 2.92, "bound_on_the_energy_product_kJ_per_m3": 9, "spin_magnetisation_T": 0.22, "orbital_moments_μB": {"spins along [1 0 0.56]": {"Mn": 0.069, "Zr": 0.006, "Te1": 0.024, "Te2": 0.029}, "spins along b": {"Mn": 0.065, "Zr": 0.01, "Te1": 0.025, "Te2": 0.034}}}, "structure": {"cell": {"a": 6.513, "b": 3.956, "c": 6.749, "beta": 91.4}, "sites": [["Mn", "1a", 0, 0, 0], ["Zr", "1f", 0, 0.5, 0.5], ["Te", "2m", 0.2693, 0, 0.68], ["Te", "2n", 0.248, 0.5, 0.1547]], "relaxed_in": "r²SCAN+rVV10", "starting_structure": "a calculated one from the Alexandria database"}, "ground_state": {"method": "r²SCAN+rVV10", "program": "dft", "energy_above_hull_meV_per_atom": 70, "magnetic_order": "ferromagnetic"}, "notes_on_the_results": {"notes": ["Spin–orbit coupling is added to the collinear state by second variation. In r²SCAN the spin moments within atomic spheres are Mn 3.74, Zr 0.05, Te1 −0.09, Te2 −0.13 μB.", "The easiest direction is [1 0 0.56]. Spins along b cost 0.342 meV per magnetic atom more, and along [−0.59 0 1], the hardest, 1.228. The barrier between the first two is K = 0.315 MJ/m³, to within about 0.060 from the k-points and how they are summed.", "In meV per magnetic atom, the energy along b less that along [1 0 0.56] is made of +0.354 from spin–orbit coupling in second variation with smearing, +0.017 from removing the smearing and −0.029 from the dipolar fields between the atoms (without a sample's shape). Half the change in each element's spin–orbit energy is Mn +0.043, Zr −0.007, Te +0.204. That splits what two elements cause together equally between them, and would add up to the first part if second order were exact.", "Orbital moments are means over a site's atoms, projected on orthogonalised (Löwdin) atomic orbitals, in second variation, and positive where parallel to the atom's spin.", "The dipolar part is summed over the spin density of the run without spin–orbit coupling. It leaves out each atom's field on itself, taking an atom to be all the points that lie nearest to it.", "In its projected form, r²SCAN sees the spin density only along the direction that is being tested, so a tilt of the spins away from that direction has no exchange field.", "The finest k-mesh has 5,832 points. The directions' energies are summed on it by tetrahedra, which have no smearing but converge more slowly with the k-mesh. The density, the spin and orbital moments and the elements' shares have a Gaussian smearing of 0.1 eV. The PAW data and the cutoff, of 528 eV, are the defaults of the DFT code."]}, "run_times": {"this_property": ["r²SCAN single point (6 atoms, 216 k-points, spin-polarised): 22 s on 4 vCPUs (Intel Xeon).", "NumPy and SciPy, dipolar sum over the spin density: 4 s on 4 vCPUs (Intel Xeon).", "r²SCAN single point with force-theorem magnetic anisotropy, continued from the converged state, 2 runs (6 atoms, 216 k-points, spin-polarised): 3.4 min (1,728-point k-mesh for the non-self-consistent bands) and 8.8 min (5,832-point k-mesh for the non-self-consistent bands) on 4 vCPUs (Intel Xeon).", "Together these used 50 vCPU-minutes."]}}